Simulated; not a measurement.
{"formula": "Sr2Eu(AsO4)2", "space_group": "R-3m", "property": "magnetic ground state among collinear orders", "method": {"name": "r²SCAN", "program": "dft", "known_error": "On compounds whose moments are Eu's in our tests, it told rightly whether a magnet has a net moment or is an antiferromagnet in 40 of 65, gave a net moment to 25 of the 51 antiferromagnets, and gave moments to all 6 that have no magnetic order. Its competing phases and elements may have used any of our builds. Put on one zero, their energies agreed within 0.13 meV per atom in nine of ten, but about one magnetic run in fifty ended in another state."}, "notes": ["The moments are spins alone, and a site's is that within a sphere whose radius is about 0.4 of its atom's shortest bond.", "The polarisation is averaged over about 0.1 eV.", "r²SCAN can make the volume of a compound of divalent Eu 5% too small.", "r²SCAN can choose the wrong magnetic order in a metal."], "caution": "Some of these results are doubtful; see the notes after them.", "structure": {"cell": {"a": 5.588, "c": 20.066}, "sites": [["Sr", "6c", 0, 0, 0.2034], ["Eu", "3a", 0, 0, 0], ["As", "6c", 0, 0, 0.4062], ["O", "6c", 0, 0, 0.3226], ["O", "18h", 0.165, 0.835, 0.5656]], "relaxed_in": "r²SCAN", "starting_structure": "a calculated one, made by putting other elements into a structure from the Materials Project or the Crystallography Open Database and relaxing it with the learned potential PET-OMat"}, "values": {"magnetic_order": "ferromagnetic", "kind_of_order_is_decided_in_this_method": false, "net_moment_μB_per_formula_unit": 7.0, "magnetisation_T": 0.45, "site_moments_μB": {"Eu": 6.82}, "list_of_orders": [{"order": "parallel spins", "energy_meV_per_magnetic_atom": 0}, {"order": "spins opposed in none of the Eu–Eu pairs at 5.59 Å and all at 7.43 Å", "energy_meV_per_magnetic_atom": 0.2}, {"order": "spins opposed in 2/3 of the Eu–Eu pairs at 5.59 Å and 1/3 at 7.43 Å", "energy_meV_per_magnetic_atom": 0.7}, {"order": "spins opposed in 2/3 of the Eu–Eu pairs at 5.59 Å and 2/3 at 7.43 Å", "energy_meV_per_magnetic_atom": 0.7}]}, "ground_state": {"method": "r²SCAN", "program": "dft", "energy_above_hull_meV_per_atom": 33}, "notes_on_the_results": {"notes": ["By their coarse meshes of k-points, the list's energies can be several meV off.", "The magnetic order is undecided, since the lowest states are too close to rank with confidence. One of them has opposed spins and no net moment, and the values are for another.", "No state is clearly lower than this one, of those found from six collinear starts. The list's distances and energies, per Eu, are from rougher runs with fewer k-points, on the structure relaxed from parallel spins.", "It isn't a half-metal: the minority spin has a gap of 5.06 eV, but the Fermi level lies 0.09 eV above it. r²SCAN puts europium's filled 4f states too high, which often closes a gap, and then makes its magnetic order and spin polarisation unreliable. In that functional the crystal's electrons nearly fill whole bands, so the real one may well be a semiconductor."]}}